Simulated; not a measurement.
{"material": "amorphous Ba₀.₈Be₀.₂O₁ on GaN", "family": "amorphous insulators on GaN and silicon carbide", "design": {"channel": "GaN", "host": "Ba", "guest": "Be", "share": 0.2, "nitrogen": 0}, "what": "one periodic stack of amorphous Ba₀.₈Be₀.₂O₁ and GaN(0001), with two interfaces", "formula": "Ba40Be10Ga120H18N120O59", "method": "Quenched from the melt with the learned potential PET-MAD, and partly relaxed in r²SCAN with the channel's inner planes held. The barriers use this stack's line-up, HSE06 edges for the channel, and dielectric-dependent PBE0 edges for the vibrating glass. The channel is two mirrored halves, whose backs are capped with hydrogen and face each other across a gap.", "check_against_measurements": {"summary": "Barriers for holes were compared with 18 photoemission values from three groups, mostly of simple oxides on GaN. A change of insulator within one group's values was 0.63 eV off, against 1.03 eV for predicting no change, but among the metal oxides alone it was hardly better than predicting no change. Barriers for electrons failed the same check (1.6 eV off, no better than no change), and oxynitrides, the interface's own dipole and the other properties are unchecked.", "properties": {"barrier for holes": {"bar": "missed, with an error in a change of 0.63 eV, where 0.5 was allowed and predicting no change gives 1.03", "least_change_taken_as_resolved": "0.65 eV"}}, "failed": {"barrier for electrons": "an error in a change of 1.63 eV, against a bar of 0.50 and 1.60 for predicting no change"}}, "known_limit": "Against 12 measured cases on GaN and SiC, ten of this method's conduction edges were within about 0.8 eV, as often high as low. MgO's was about 3 eV too low, and that of an oxide of Al and Ti 1.5 eV too high. So a change in the barrier for electrons between insulators was no better than predicting none.", "caveats": ["By our own rule, a cell is partly crystallised if its cations' strongest Bragg peak is over half a perfect crystal's. Glassy ones have 0.15 to 0.4 of it, and some lie between.", "The hybrid's gaps of these glasses can miss those of real films by about 2 eV either way. Silica's is 9.9 eV against a measured 8.9 (Afanas'ev and Stesmans, 2000), and MgO's barriers on GaN are 2.3 eV for holes and 0.1 for electrons, against a measured 1.2 and 2.8 (Supardan and colleagues, 2019)."], "quench_ps": 13.8, "partly_crystallised": false, "strongest_bragg_peak_of_the_cations": 0.244, "barriers_ev": {"electrons": 1.063, "holes": -0.211}, "r2scan_gap_at_one_k_point_ev": 1.439, "largest_force_left_ev_angstrom": 0.246, "structure_from_learned_potential": {"lattice_angstrom": [[9.567, 5.524, 0.0], [-9.567, 5.524, 0.0], [0.0, 0.0, 55.735]], "sites_fractional": [["Ga", 0.0014, 0.5036, 0.4968], ["Ga", 0.1736, 0.8534, 0.5053], ["Ga", 0.0009, 0.0017, 0.4946], ["Ga", 0.1657, 0.3368, 0.5053], ["Ga", 0.3315, 0.6696, 0.5049], ["Ga", 0.334, 0.1739, 0.5067], ["Ga", 0.5, 0.498, 0.4976], ["Ga", 0.6636, 0.8311, 0.5053], ["Ga", 0.5078, 0.0014, 0.5049], ["Ga", 0.6716, 0.3336, 0.5071], ["Ga", 0.8398, 0.6725, 0.5057], ["Ga", 0.8337, 0.1639, 0.5035], ["N", 0.1674, 0.6763, 0.4926], ["N", 0.3443, 0.0119, 0.4929], ["N", 0.1678, 0.1728, 0.4922], ["N", 0.3328, 0.5013, 0.4924], ["N", 0.4982, 0.8302, 0.4923], ["N", 0.5058, 0.334, 0.4924], ["N", 0.6692, 0.6674, 0.4929], ["N", 0.8298, 0.9955, 0.4908], ["N", 0.6709, 0.1705, 0.4924], ["N", 0.8328, 0.503, 0.4926], ["N", 0.0019, 0.8345, 0.4909], ["N", 0.9996, 0.3339, 0.4915], ["Ga", 0.1691, 0.6704, 0.4567], ["Ga", 0.3358, 0.0022, 0.4578], ["Ga", 0.1705, 0.1703, 0.4564], ["Ga", 0.3319, 0.5007, 0.4566], ["Ga", 0.4998, 0.8335, 0.4574], ["Ga", 0.5011, 0.3309, 0.457], ["Ga", 0.6689, 0.669, 0.4569], ["Ga", 0.8301, 0.9992, 0.4558], ["Ga", 0.6663, 0.1672, 0.4576], ["Ga", 0.8302, 0.4995, 0.4568], ["Ga", 0.0005, 0.8305, 0.4559], ["Ga", 0.9995, 0.3312, 0.4562], ["N", 0.0, 0.5, 0.4453], ["N", 0.1667, 0.8333, 0.4453], ["N", 0.0, 0.0, 0.4453], ["N", 0.1667, 0.3333, 0.4453], ["N", 0.3333, 0.6667, 0.4453], ["N", 0.3333, 0.1667, 0.4453], ["N", 0.5, 0.5, 0.4453], ["N", 0.6667, 0.8333, 0.4453], ["N", 0.5, 0.0, 0.4453], ["N", 0.6667, 0.3333, 0.4453], ["N", 0.8333, 0.6667, 0.4453], ["N", 0.8333, 0.1667, 0.4453], ["Ga", 0.0, 0.5, 0.4102], ["Ga", 0.1667, 0.8333, 0.4102], ["Ga", 0.0, 0.0, 0.4102], ["Ga", 0.1667, 0.3333, 0.4102], ["Ga", 0.3333, 0.6667, 0.4102], ["Ga", 0.3333, 0.1667, 0.4102], ["Ga", 0.5, 0.5, 0.4102], ["Ga", 0.6667, 0.8333, 0.4102], ["Ga", 0.5, 0.0, 0.4102], ["Ga", 0.6667, 0.3333, 0.4102], ["Ga", 0.8333, 0.6667, 0.4102], ["Ga", 0.8333, 0.1667, 0.4102], ["N", 0.1667, 0.6667, 0.3987], ["N", 0.3333, 1.0, 0.3987], ["N", 0.1667, 0.1667, 0.3987], ["N", 0.3333, 0.5, 0.3987], ["N", 0.5, 0.8333, 0.3987], ["N", 0.5, 0.3333, 0.3987], ["N", 0.6667, 0.6667, 0.3987], ["N", 0.8333, 1.0, 0.3987], ["N", 0.6667, 0.1667, 0.3987], ["N", 0.8333, 0.5, 0.3987], ["N", 0.0, 0.8333, 0.3987], ["N", 1.0, 0.3333, 0.3987], ["Ga", 0.1667, 0.6667, 0.3636], ["Ga", 0.3333, 1.0, 0.3636], ["Ga", 0.1667, 0.1667, 0.3636], ["Ga", 0.3333, 0.5, 0.3636], ["Ga", 0.5, 0.8333, 0.3636], ["Ga", 0.5, 0.3333, 0.3636], ["Ga", 0.6667, 0.6667, 0.3636], ["Ga", 0.8333, 1.0, 0.3636], ["Ga", 0.6667, 0.1667, 0.3636], ["Ga", 0.8333, 0.5, 0.3636], ["Ga", 0.0, 0.8333, 0.3636], ["Ga", 1.0, 0.3333, 0.3636], ["N", 0.0, 0.5, 0.3521], ["N", 0.1667, 0.8333, 0.3521], ["N", 0.0, 0.0, 0.3521], ["N", 0.1667, 0.3333, 0.3521], ["N", 0.3333, 0.6667, 0.3521], ["N", 0.3333, 0.1667, 0.3521], ["N", 0.5, 0.5, 0.3521], ["N", 0.6667, 0.8333, 0.3521], ["N", 0.5, 0.0, 0.3521], ["N", 0.6667, 0.3333, 0.3521], ["N", 0.8333, 0.6667, 0.3521], ["N", 0.8333, 0.1667, 0.3521], ["Ga", 0.0, 0.5, 0.317], ["Ga", 0.1667, 0.8333, 0.317], ["Ga", 0.0, 0.0, 0.317], ["Ga", 0.1667, 0.3333, 0.317], ["Ga", 0.3333, 0.6667, 0.317], ["Ga", 0.3333, 0.1667, 0.317], ["Ga", 0.5, 0.5, 0.317], ["Ga", 0.6667, 0.8333, 0.317], ["Ga", 0.5, 0.0, 0.317], ["Ga", 0.6667, 0.3333, 0.317], ["Ga", 0.8333, 0.6667, 0.317], ["Ga", 0.8333, 0.1667, 0.317], ["N", 0.1667, 0.6667, 0.3055], ["N", 0.3333, 1.0, 0.3055], ["N", 0.1667, 0.1667, 0.3055], ["N", 0.3333, 0.5, 0.3055], ["N", 0.5, 0.8333, 0.3055], ["N", 0.5, 0.3333, 0.3055], ["N", 0.6667, 0.6667, 0.3055], ["N", 0.8333, 1.0, 0.3055], ["N", 0.6667, 0.1667, 0.3055], ["N", 0.8333, 0.5, 0.3055], ["N", 0.0, 0.8333, 0.3055], ["N", 1.0, 0.3333, 0.3055], ["H", 0.3333, 1.0, 0.2872], ["H", 0.1667, 0.1667, 0.2872], ["H", 0.3333, 0.5, 0.2872], ["H", 0.5, 0.8333, 0.2872], ["H", 0.6667, 0.6667, 0.2872], ["H", 0.6667, 0.1667, 0.2872], ["H", 0.8333, 0.5, 0.2872], ["H", 0.0, 0.8333, 0.2872], ["H", 1.0, 0.3333, 0.2872], ["Ga", 0.0039, 0.5021, 0.0046], ["Ga", 0.147, 0.8158, 0.0021], ["Ga", 0.9994, 0.0, 0.0004], ["Ga", 0.1742, 0.3348, 0.9984], ["Ga", 0.3306, 0.6601, 0.9977], ["Ga", 0.3295, 0.1614, 0.0012], ["Ga", 0.5065, 0.5009, 0.0069], ["Ga", 0.6639, 0.8275, 0.9959], ["Ga", 0.4856, 0.9867, 0.9975], ["Ga", 0.6658, 0.3434, 0.9978], ["Ga", 0.8554, 0.6695, 0.9992], ["Ga", 0.8356, 0.1637, 0.9985], ["N", 0.1702, 0.6643, 0.0129], ["N", 0.322, 0.9878, 0.0112], ["N", 0.1658, 0.1674, 0.0122], ["N", 0.3367, 0.498, 0.0115], ["N", 0.4979, 0.8267, 0.0101], ["N", 0.4997, 0.3302, 0.0126], ["N", 0.6788, 0.6666, 0.0098], ["N", 0.8275, 0.9952, 0.0107], ["N", 0.6629, 0.1662, 0.0076], ["N", 0.8348, 0.4974, 0.0121], ["N", 0.9971, 0.8395, 0.0139], ["N", 0.0037, 0.3332, 0.0106], ["Ga", 0.1687, 0.6675, 0.0476], ["Ga", 0.3324, 0.9981, 0.0463], ["Ga", 0.1663, 0.1665, 0.0466], ["Ga", 0.3315, 0.4997, 0.047], ["Ga", 0.5001, 0.8326, 0.0453], ["Ga", 0.5001, 0.3312, 0.0476], ["Ga", 0.6712, 0.6705, 0.0464], ["Ga", 0.8321, 0.9988, 0.0458], ["Ga", 0.6659, 0.1661, 0.0449], ["Ga", 0.8322, 0.4996, 0.0472], ["Ga", 0.9999, 0.8349, 0.0478], ["Ga", 0.0003, 0.3317, 0.0466], ["N", 0.0, 0.5, 0.0581], ["N", 0.1667, 0.8333, 0.0581], ["N", 0.0, 0.0, 0.0581], ["N", 0.1667, 0.3333, 0.0581], ["N", 0.3333, 0.6667, 0.0581], ["N", 0.3333, 0.1667, 0.0581], ["N", 0.5, 0.5, 0.0581], ["N", 0.6667, 0.8333, 0.0581], ["N", 0.5, 0.0, 0.0581], ["N", 0.6667, 0.3333, 0.0581], ["N", 0.8333, 0.6667, 0.0581], ["N", 0.8333, 0.1667, 0.0581], ["Ga", 0.0, 0.5, 0.0932], ["Ga", 0.1667, 0.8333, 0.0932], ["Ga", 0.0, 0.0, 0.0932], ["Ga", 0.1667, 0.3333, 0.0932], ["Ga", 0.3333, 0.6667, 0.0932], ["Ga", 0.3333, 0.1667, 0.0932], ["Ga", 0.5, 0.5, 0.0932], ["Ga", 0.6667, 0.8333, 0.0932], ["Ga", 0.5, 0.0, 0.0932], ["Ga", 0.6667, 0.3333, 0.0932], ["Ga", 0.8333, 0.6667, 0.0932], ["Ga", 0.8333, 0.1667, 0.0932], ["N", 0.1667, 0.6667, 0.1047], ["N", 0.3333, 1.0, 0.1047], ["N", 0.1667, 0.1667, 0.1047], ["N", 0.3333, 0.5, 0.1047], ["N", 0.5, 0.8333, 0.1047], ["N", 0.5, 0.3333, 0.1047], ["N", 0.6667, 0.6667, 0.1047], ["N", 0.8333, 1.0, 0.1047], ["N", 0.6667, 0.1667, 0.1047], ["N", 0.8333, 0.5, 0.1047], ["N", 0.0, 0.8333, 0.1047], ["N", 1.0, 0.3333, 0.1047], ["Ga", 0.1667, 0.6667, 0.1398], ["Ga", 0.3333, 1.0, 0.1398], ["Ga", 0.1667, 0.1667, 0.1398], ["Ga", 0.3333, 0.5, 0.1398], ["Ga", 0.5, 0.8333, 0.1398], ["Ga", 0.5, 0.3333, 0.1398], ["Ga", 0.6667, 0.6667, 0.1398], ["Ga", 0.8333, 1.0, 0.1398], ["Ga", 0.6667, 0.1667, 0.1398], ["Ga", 0.8333, 0.5, 0.1398], ["Ga", 0.0, 0.8333, 0.1398], ["Ga", 1.0, 0.3333, 0.1398], ["N", 0.0, 0.5, 0.1513], ["N", 0.1667, 0.8333, 0.1513], ["N", 0.0, 0.0, 0.1513], ["N", 0.1667, 0.3333, 0.1513], ["N", 0.3333, 0.6667, 0.1513], ["N", 0.3333, 0.1667, 0.1513], ["N", 0.5, 0.5, 0.1513], ["N", 0.6667, 0.8333, 0.1513], ["N", 0.5, 0.0, 0.1513], ["N", 0.6667, 0.3333, 0.1513], ["N", 0.8333, 0.6667, 0.1513], ["N", 0.8333, 0.1667, 0.1513], ["Ga", 0.0, 0.5, 0.1864], ["Ga", 0.1667, 0.8333, 0.1864], ["Ga", 0.0, 0.0, 0.1864], ["Ga", 0.1667, 0.3333, 0.1864], ["Ga", 0.3333, 0.6667, 0.1864], ["Ga", 0.3333, 0.1667, 0.1864], ["Ga", 0.5, 0.5, 0.1864], ["Ga", 0.6667, 0.8333, 0.1864], ["Ga", 0.5, 0.0, 0.1864], ["Ga", 0.6667, 0.3333, 0.1864], ["Ga", 0.8333, 0.6667, 0.1864], ["Ga", 0.8333, 0.1667, 0.1864], ["N", 0.1667, 0.6667, 0.1979], ["N", 0.3333, 1.0, 0.1979], ["N", 0.1667, 0.1667, 0.1979], ["N", 0.3333, 0.5, 0.1979], ["N", 0.5, 0.8333, 0.1979], ["N", 0.5, 0.3333, 0.1979], ["N", 0.6667, 0.6667, 0.1979], ["N", 0.8333, 1.0, 0.1979], ["N", 0.6667, 0.1667, 0.1979], ["N", 0.8333, 0.5, 0.1979], ["N", 0.0, 0.8333, 0.1979], ["N", 1.0, 0.3333, 0.1979], ["H", 0.3333, 1.0, 0.2162], ["H", 0.1667, 0.1667, 0.2162], ["H", 0.3333, 0.5, 0.2162], ["H", 0.5, 0.8333, 0.2162], ["H", 0.6667, 0.6667, 0.2162], ["H", 0.6667, 0.1667, 0.2162], ["H", 0.8333, 0.5, 0.2162], ["H", 0.0, 0.8333, 0.2162], ["H", 1.0, 0.3333, 0.2162], ["Ba", 0.8412, 0.706, 0.6396], ["Ba", 0.3783, 0.8896, 0.6531], ["Be", 0.4933, 0.434, 0.6094], ["O", 0.0094, 0.7071, 0.9763], ["Be", 0.8276, 0.1726, 0.9071], ["O", 0.7076, 0.0101, 0.575], ["Ba", 0.4302, 0.1037, 0.5616], ["O", 0.2255, 0.3465, 0.7696], ["O", 0.873, 0.3793, 0.7456], ["O", 0.4486, 0.9594, 0.9653], ["Ba", 0.0529, 0.7089, 0.6902], ["O", 0.2762, 0.6042, 0.9674], ["O", 0.6895, 0.3423, 0.5396], ["Ba", 0.4417, 0.0995, 0.7098], ["O", 0.4367, 0.8734, 0.6944], ["Ba", 0.4295, 0.7736, 0.9384], ["O", 0.4607, 0.5329, 0.5936], ["O", 0.104, 0.8185, 0.6477], ["Be", 0.9769, 0.9444, 0.6971], ["Ba", 0.9338, 0.9555, 0.5545], ["Ba", 0.256, 0.2394, 0.6759], ["O", 0.9917, 0.0857, 0.6887], ["Ba", 0.1632, 0.6566, 0.8692], ["Ba", 0.6993, 0.9393, 0.6896], ["Ba", 0.4612, 0.7749, 0.5728], ["O", 0.5639, 0.6524, 0.7303], ["O", 0.1118, 0.0563, 0.8396], ["Ba", 0.0986, 0.3966, 0.9272], ["O", 0.8809, 0.6279, 0.5958], ["O", 0.8475, 0.3203, 0.9137], ["O", 0.4577, 0.288, 0.5993], ["O", 0.6756, 0.0416, 0.9102], ["O", 0.8346, 0.1234, 0.5349], ["Ba", 0.466, 0.4169, 0.7526], ["O", 0.0515, 0.0671, 0.5933], ["O", 0.7844, 0.5667, 0.7597], ["O", 0.9486, 0.2444, 0.81], ["Be", 0.687, 0.9969, 0.546], ["Ba", 0.0449, 0.5523, 0.6188], ["Be", 0.769, 0.4412, 0.7469], ["O", 0.1743, 0.6444, 0.9148], ["O", 0.1398, 0.4729, 0.6977], ["O", 0.6432, 0.7956, 0.9639], ["Ba", 0.819, 0.8095, 0.7444], ["Ba", 0.9398, 0.6037, 0.9316], ["O", 0.2031, 0.5721, 0.653], ["Ba", 0.9998, 0.203, 0.8537], ["O", 0.3862, 0.5297, 0.6779], ["Ba", 0.4341, 0.3583, 0.9447], ["Ba", 0.0759, 0.1105, 0.7889], ["Be", 0.1292, 0.8914, 0.7385], ["O", 0.7557, 0.1943, 0.7056], ["Be", 0.2447, 0.5267, 0.6763], ["Ba", 0.6034, 0.53, 0.6951], ["Ba", 0.6269, 0.2985, 0.637], ["O", 0.1615, 0.2981, 0.9657], ["Ba", 0.3462, 0.6765, 0.7227], ["Ba", 0.5233, 0.1145, 0.8862], ["O", 0.8632, 0.6976, 0.5376], ["Ba", 0.0413, 0.6568, 0.7714], ["O", 0.9891, 0.8315, 0.915], ["Ba", 0.8565, 0.2927, 0.567], ["Ba", 0.2159, 0.0147, 0.6174], ["O", 0.3587, 0.2895, 0.7145], ["Ba", 0.2125, 0.9571, 0.9466], ["Ba", 0.9229, 0.3336, 0.6715], ["O", 0.3392, 0.2375, 0.5369], ["O", 0.1233, 0.5019, 0.5732], ["Ba", 0.0908, 0.7234, 0.5647], ["O", 0.6478, 0.3349, 0.7302], ["O", 0.0107, 0.0168, 0.967], ["O", 0.838, 0.5065, 0.6632], ["O", 0.5423, 0.9934, 0.537], ["O", 0.6704, 0.8416, 0.5379], ["O", 0.3781, 0.1593, 0.9146], ["Ba", 0.2464, 0.3085, 0.5745], ["O", 0.8771, 0.0598, 0.7597], ["O", 0.1819, 0.9181, 0.5354], ["Ba", 0.7765, 0.1774, 0.7794], ["O", 0.1702, 0.4525, 0.8537], ["O", 0.1925, 0.7946, 0.7347], ["O", 0.3113, 0.937, 0.8649], ["O", 0.0804, 0.9031, 0.7643], ["Ba", 0.4566, 0.6394, 0.6367], ["Ba", 0.8286, 0.9221, 0.9309], ["O", 0.6743, 0.4034, 0.9665], ["O", 0.3525, 0.1706, 0.9693], ["Be", 0.7627, 0.2922, 0.7247], ["O", 0.3057, 0.8835, 0.5921], ["O", 0.5693, 0.4902, 0.6337], ["O", 0.0805, 0.9367, 0.7154], ["O", 0.9574, 0.1552, 0.9026], ["O", 0.8811, 0.1693, 0.9657], ["O", 0.1487, 0.6939, 0.8146], ["Be", 0.1833, 0.5062, 0.5484], ["Ba", 0.0632, 0.2529, 0.7295], ["O", 0.2907, 0.6474, 0.537], ["Ba", 0.1786, 0.4798, 0.8099], ["Ba", 0.2458, 0.9438, 0.8223], ["Ba", 0.8266, 0.0553, 0.616], ["O", 0.6334, 0.8963, 0.6452], ["O", 0.843, 0.7971, 0.6918], ["Be", 0.0198, 0.1612, 0.9652], ["Ba", 0.6645, 0.1822, 0.9481], ["Ba", 0.1458, 0.0187, 0.8848], ["Ba", 0.6802, 0.5352, 0.5669], ["O", 0.1406, 0.3643, 0.5365], ["O", 0.4143, 0.1329, 0.6637], ["O", 0.86, 0.2918, 0.6205]]}, "structure_after_r2scan": {"lattice_angstrom": [[9.567, 5.524, 0.0], [-9.567, 5.524, 0.0], [0.0, 0.0, 55.735]], "sites_fractional": [["Ga", 0.0007, 0.5028, 0.4974], ["Ga", 0.1714, 0.8523, 0.5058], ["Ga", 0.0005, 0.0008, 0.4953], ["Ga", 0.165, 0.3364, 0.5056], ["Ga", 0.3302, 0.6687, 0.5052], ["Ga", 0.3346, 0.1747, 0.5067], ["Ga", 0.4982, 0.4958, 0.4984], ["Ga", 0.6618, 0.8297, 0.5054], ["Ga", 0.5064, 1.0, 0.5051], ["Ga", 0.6707, 0.3315, 0.5069], ["Ga", 0.838, 0.6707, 0.5056], ["Ga", 0.832, 0.1629, 0.5042], ["N", 0.1665, 0.6759, 0.4927], ["N", 0.3425, 0.0108, 0.4931], ["N", 0.1671, 0.1722, 0.4923], ["N", 0.332, 0.5008, 0.4925], ["N", 0.4968, 0.8292, 0.4922], ["N", 0.5058, 0.3334, 0.492], ["N", 0.6672, 0.6658, 0.4928], ["N", 0.8295, 0.9952, 0.491], ["N", 0.6698, 0.1683, 0.4922], ["N", 0.8323, 0.5019, 0.4924], ["N", 0.0007, 0.8336, 0.4908], ["N", 0.9984, 0.333, 0.4917], ["Ga", 0.1688, 0.6704, 0.457], ["Ga", 0.3358, 0.0022, 0.4581], ["Ga", 0.1701, 0.1701, 0.4567], ["Ga", 0.3321, 0.5007, 0.4569], ["Ga", 0.4996, 0.8334, 0.4576], ["Ga", 0.5013, 0.3313, 0.4571], ["Ga", 0.6682, 0.6684, 0.4572], ["Ga", 0.8301, 0.9992, 0.4562], ["Ga", 0.6663, 0.1669, 0.4577], ["Ga", 0.8303, 0.4994, 0.4571], ["Ga", 0.0004, 0.8306, 0.4562], ["Ga", 0.9992, 0.3312, 0.4566], ["N", 0.0, 0.5, 0.4453], ["N", 0.1667, 0.8333, 0.4453], ["N", 0.0, 0.0, 0.4453], ["N", 0.1667, 0.3333, 0.4453], ["N", 0.3333, 0.6667, 0.4453], ["N", 0.3333, 0.1667, 0.4453], ["N", 0.5, 0.5, 0.4453], ["N", 0.6667, 0.8333, 0.4453], ["N", 0.5, 0.0, 0.4453], ["N", 0.6667, 0.3333, 0.4453], ["N", 0.8333, 0.6667, 0.4453], ["N", 0.8333, 0.1667, 0.4453], ["Ga", 0.0, 0.5, 0.4102], ["Ga", 0.1667, 0.8333, 0.4102], ["Ga", 0.0, 0.0, 0.4102], ["Ga", 0.1667, 0.3333, 0.4102], ["Ga", 0.3333, 0.6667, 0.4102], ["Ga", 0.3333, 0.1667, 0.4102], ["Ga", 0.5, 0.5, 0.4102], ["Ga", 0.6667, 0.8333, 0.4102], ["Ga", 0.5, 0.0, 0.4102], ["Ga", 0.6667, 0.3333, 0.4102], ["Ga", 0.8333, 0.6667, 0.4102], ["Ga", 0.8333, 0.1667, 0.4102], ["N", 0.1667, 0.6667, 0.3987], ["N", 0.3333, 1.0, 0.3987], ["N", 0.1667, 0.1667, 0.3987], ["N", 0.3333, 0.5, 0.3987], ["N", 0.5, 0.8333, 0.3987], ["N", 0.5, 0.3333, 0.3987], ["N", 0.6667, 0.6667, 0.3987], ["N", 0.8333, 1.0, 0.3987], ["N", 0.6667, 0.1667, 0.3987], ["N", 0.8333, 0.5, 0.3987], ["N", 0.0, 0.8333, 0.3987], ["N", 1.0, 0.3333, 0.3987], ["Ga", 0.1667, 0.6667, 0.3636], ["Ga", 0.3333, 1.0, 0.3636], ["Ga", 0.1667, 0.1667, 0.3636], ["Ga", 0.3333, 0.5, 0.3636], ["Ga", 0.5, 0.8333, 0.3636], ["Ga", 0.5, 0.3333, 0.3636], ["Ga", 0.6667, 0.6667, 0.3636], ["Ga", 0.8333, 1.0, 0.3636], ["Ga", 0.6667, 0.1667, 0.3636], ["Ga", 0.8333, 0.5, 0.3636], ["Ga", 0.0, 0.8333, 0.3636], ["Ga", 1.0, 0.3333, 0.3636], ["N", 0.0, 0.5, 0.3521], ["N", 0.1667, 0.8333, 0.3521], ["N", 0.0, 0.0, 0.3521], ["N", 0.1667, 0.3333, 0.3521], ["N", 0.3333, 0.6667, 0.3521], ["N", 0.3333, 0.1667, 0.3521], ["N", 0.5, 0.5, 0.3521], ["N", 0.6667, 0.8333, 0.3521], ["N", 0.5, 0.0, 0.3521], ["N", 0.6667, 0.3333, 0.3521], ["N", 0.8333, 0.6667, 0.3521], ["N", 0.8333, 0.1667, 0.3521], ["Ga", 0.0, 0.5, 0.317], ["Ga", 0.1667, 0.8333, 0.317], ["Ga", 0.0, 0.0, 0.317], ["Ga", 0.1667, 0.3333, 0.317], ["Ga", 0.3333, 0.6667, 0.317], ["Ga", 0.3333, 0.1667, 0.317], ["Ga", 0.5, 0.5, 0.317], ["Ga", 0.6667, 0.8333, 0.317], ["Ga", 0.5, 0.0, 0.317], ["Ga", 0.6667, 0.3333, 0.317], ["Ga", 0.8333, 0.6667, 0.317], ["Ga", 0.8333, 0.1667, 0.317], ["N", 0.1667, 0.6667, 0.3055], ["N", 0.3333, 1.0, 0.3055], ["N", 0.1667, 0.1667, 0.3055], ["N", 0.3333, 0.5, 0.3055], ["N", 0.5, 0.8333, 0.3055], ["N", 0.5, 0.3333, 0.3055], ["N", 0.6667, 0.6667, 0.3055], ["N", 0.8333, 1.0, 0.3055], ["N", 0.6667, 0.1667, 0.3055], ["N", 0.8333, 0.5, 0.3055], ["N", 0.0, 0.8333, 0.3055], ["N", 1.0, 0.3333, 0.3055], ["H", 0.3333, 1.0, 0.2872], ["H", 0.1667, 0.1667, 0.2872], ["H", 0.3333, 0.5, 0.2872], ["H", 0.5, 0.8333, 0.2872], ["H", 0.6667, 0.6667, 0.2872], ["H", 0.6667, 0.1667, 0.2872], ["H", 0.8333, 0.5, 0.2872], ["H", 0.0, 0.8333, 0.2872], ["H", 1.0, 0.3333, 0.2872], ["Ga", 0.0064, 0.5171, 0.0008], ["Ga", 0.1508, 0.8168, 0.0032], ["Ga", 0.9998, 0.002, 0.0], ["Ga", 0.1692, 0.3376, 0.9967], ["Ga", 0.3258, 0.6639, 0.9982], ["Ga", 0.3297, 0.1675, 0.0005], ["Ga", 0.5047, 0.5012, 0.0064], ["Ga", 0.6632, 0.825, 0.9965], ["Ga", 0.4886, 0.9883, 0.9973], ["Ga", 0.6678, 0.3384, 0.998], ["Ga", 0.8496, 0.6636, 0.001], ["Ga", 0.8365, 0.1651, 0.9987], ["N", 0.1709, 0.667, 0.0145], ["N", 0.3242, 0.9931, 0.0104], ["N", 0.1649, 0.1711, 0.0116], ["N", 0.3349, 0.4995, 0.0105], ["N", 0.4982, 0.8273, 0.0102], ["N", 0.5012, 0.3318, 0.0123], ["N", 0.6771, 0.6657, 0.0107], ["N", 0.8281, 0.9948, 0.0108], ["N", 0.6627, 0.1632, 0.0083], ["N", 0.8311, 0.4931, 0.013], ["N", 0.9976, 0.8395, 0.0131], ["N", 0.0027, 0.3408, 0.0095], ["Ga", 0.1675, 0.6663, 0.0481], ["Ga", 0.3327, 0.9988, 0.0459], ["Ga", 0.1661, 0.1676, 0.0462], ["Ga", 0.3307, 0.4994, 0.0464], ["Ga", 0.4999, 0.8326, 0.0452], ["Ga", 0.5006, 0.3315, 0.0472], ["Ga", 0.6704, 0.6697, 0.0467], ["Ga", 0.8321, 0.999, 0.0457], ["Ga", 0.6661, 0.1659, 0.0449], ["Ga", 0.8328, 0.4985, 0.0472], ["Ga", 0.9997, 0.8351, 0.0475], ["Ga", 0.0006, 0.3345, 0.0454], ["N", 0.0, 0.5, 0.0581], ["N", 0.1667, 0.8333, 0.0581], ["N", 0.0, 0.0, 0.0581], ["N", 0.1667, 0.3333, 0.0581], ["N", 0.3333, 0.6667, 0.0581], ["N", 0.3333, 0.1667, 0.0581], ["N", 0.5, 0.5, 0.0581], ["N", 0.6667, 0.8333, 0.0581], ["N", 0.5, 0.0, 0.0581], ["N", 0.6667, 0.3333, 0.0581], ["N", 0.8333, 0.6667, 0.0581], ["N", 0.8333, 0.1667, 0.0581], ["Ga", 0.0, 0.5, 0.0932], ["Ga", 0.1667, 0.8333, 0.0932], ["Ga", 0.0, 0.0, 0.0932], ["Ga", 0.1667, 0.3333, 0.0932], ["Ga", 0.3333, 0.6667, 0.0932], ["Ga", 0.3333, 0.1667, 0.0932], ["Ga", 0.5, 0.5, 0.0932], ["Ga", 0.6667, 0.8333, 0.0932], ["Ga", 0.5, 0.0, 0.0932], ["Ga", 0.6667, 0.3333, 0.0932], ["Ga", 0.8333, 0.6667, 0.0932], ["Ga", 0.8333, 0.1667, 0.0932], ["N", 0.1667, 0.6667, 0.1047], ["N", 0.3333, 1.0, 0.1047], ["N", 0.1667, 0.1667, 0.1047], ["N", 0.3333, 0.5, 0.1047], ["N", 0.5, 0.8333, 0.1047], ["N", 0.5, 0.3333, 0.1047], ["N", 0.6667, 0.6667, 0.1047], ["N", 0.8333, 1.0, 0.1047], ["N", 0.6667, 0.1667, 0.1047], ["N", 0.8333, 0.5, 0.1047], ["N", 0.0, 0.8333, 0.1047], ["N", 1.0, 0.3333, 0.1047], ["Ga", 0.1667, 0.6667, 0.1398], ["Ga", 0.3333, 1.0, 0.1398], ["Ga", 0.1667, 0.1667, 0.1398], ["Ga", 0.3333, 0.5, 0.1398], ["Ga", 0.5, 0.8333, 0.1398], ["Ga", 0.5, 0.3333, 0.1398], ["Ga", 0.6667, 0.6667, 0.1398], ["Ga", 0.8333, 1.0, 0.1398], ["Ga", 0.6667, 0.1667, 0.1398], ["Ga", 0.8333, 0.5, 0.1398], ["Ga", 0.0, 0.8333, 0.1398], ["Ga", 1.0, 0.3333, 0.1398], ["N", 0.0, 0.5, 0.1513], ["N", 0.1667, 0.8333, 0.1513], ["N", 0.0, 0.0, 0.1513], ["N", 0.1667, 0.3333, 0.1513], ["N", 0.3333, 0.6667, 0.1513], ["N", 0.3333, 0.1667, 0.1513], ["N", 0.5, 0.5, 0.1513], ["N", 0.6667, 0.8333, 0.1513], ["N", 0.5, 0.0, 0.1513], ["N", 0.6667, 0.3333, 0.1513], ["N", 0.8333, 0.6667, 0.1513], ["N", 0.8333, 0.1667, 0.1513], ["Ga", 0.0, 0.5, 0.1864], ["Ga", 0.1667, 0.8333, 0.1864], ["Ga", 0.0, 0.0, 0.1864], ["Ga", 0.1667, 0.3333, 0.1864], ["Ga", 0.3333, 0.6667, 0.1864], ["Ga", 0.3333, 0.1667, 0.1864], ["Ga", 0.5, 0.5, 0.1864], ["Ga", 0.6667, 0.8333, 0.1864], ["Ga", 0.5, 0.0, 0.1864], ["Ga", 0.6667, 0.3333, 0.1864], ["Ga", 0.8333, 0.6667, 0.1864], ["Ga", 0.8333, 0.1667, 0.1864], ["N", 0.1667, 0.6667, 0.1979], ["N", 0.3333, 1.0, 0.1979], ["N", 0.1667, 0.1667, 0.1979], ["N", 0.3333, 0.5, 0.1979], ["N", 0.5, 0.8333, 0.1979], ["N", 0.5, 0.3333, 0.1979], ["N", 0.6667, 0.6667, 0.1979], ["N", 0.8333, 1.0, 0.1979], ["N", 0.6667, 0.1667, 0.1979], ["N", 0.8333, 0.5, 0.1979], ["N", 0.0, 0.8333, 0.1979], ["N", 1.0, 0.3333, 0.1979], ["H", 0.3333, 1.0, 0.2162], ["H", 0.1667, 0.1667, 0.2162], ["H", 0.3333, 0.5, 0.2162], ["H", 0.5, 0.8333, 0.2162], ["H", 0.6667, 0.6667, 0.2162], ["H", 0.6667, 0.1667, 0.2162], ["H", 0.8333, 0.5, 0.2162], ["H", 0.0, 0.8333, 0.2162], ["H", 1.0, 0.3333, 0.2162], ["Ba", 0.8278, 0.685, 0.6394], ["Ba", 0.3726, 0.8709, 0.6528], ["Be", 0.4915, 0.4243, 0.6091], ["O", 0.0026, 0.6728, 0.9794], ["Be", 0.8211, 0.1096, 0.9056], ["O", 0.6982, 0.0027, 0.5752], ["Ba", 0.4244, 0.0973, 0.5621], ["O", 0.224, 0.3166, 0.7721], ["O", 0.8517, 0.3473, 0.7466], ["O", 0.4571, 0.9601, 0.965], ["Ba", 0.0436, 0.6841, 0.689], ["O", 0.2497, 0.6253, 0.9686], ["O", 0.689, 0.337, 0.5391], ["Ba", 0.4365, 0.0829, 0.7084], ["O", 0.4258, 0.8529, 0.6941], ["Ba", 0.4343, 0.7584, 0.9387], ["O", 0.4589, 0.5248, 0.5936], ["O", 0.0929, 0.7937, 0.6452], ["Be", 0.9716, 0.9171, 0.6976], ["Ba", 0.9296, 0.9514, 0.5539], ["Ba", 0.2488, 0.2249, 0.6749], ["O", 0.9862, 0.0576, 0.6888], ["Ba", 0.1809, 0.6206, 0.866], ["Ba", 0.6912, 0.9147, 0.6903], ["Ba", 0.4534, 0.7682, 0.5735], ["O", 0.5563, 0.6303, 0.7299], ["O", 0.091, 0.0002, 0.8393], ["Ba", 0.1123, 0.3411, 0.9149], ["O", 0.8623, 0.5973, 0.5951], ["O", 0.856, 0.2651, 0.9088], ["O", 0.4594, 0.282, 0.5978], ["O", 0.6666, 0.9898, 0.9105], ["O", 0.8296, 0.1206, 0.5355], ["Ba", 0.4634, 0.3996, 0.7523], ["O", 0.0493, 0.057, 0.5926], ["O", 0.7683, 0.5361, 0.7614], ["O", 0.941, 0.2041, 0.8093], ["Be", 0.6807, 0.9925, 0.5464], ["Ba", 0.0338, 0.5389, 0.6205], ["Be", 0.7556, 0.4171, 0.7468], ["O", 0.2043, 0.6002, 0.9112], ["O", 0.1271, 0.43, 0.697], ["O", 0.6386, 0.7709, 0.9652], ["Ba", 0.8127, 0.7777, 0.7438], ["Ba", 0.0087, 0.589, 0.9352], ["O", 0.1941, 0.5593, 0.6543], ["Ba", 0.9731, 0.1435, 0.8521], ["O", 0.377, 0.5085, 0.6775], ["Ba", 0.4811, 0.3643, 0.9422], ["Ba", 0.0699, 0.0707, 0.7883], ["Be", 0.1174, 0.8517, 0.7389], ["O", 0.737, 0.1646, 0.7062], ["Be", 0.2328, 0.5001, 0.6761], ["Ba", 0.5975, 0.5061, 0.6939], ["Ba", 0.6219, 0.2827, 0.6356], ["O", 0.1501, 0.3015, 0.9639], ["Ba", 0.3357, 0.6482, 0.7211], ["Ba", 0.5344, 0.0797, 0.8845], ["O", 0.8601, 0.6938, 0.5374], ["Ba", 0.0256, 0.6142, 0.7721], ["O", 0.0154, 0.8029, 0.9185], ["Ba", 0.8514, 0.2885, 0.569], ["Ba", 0.2107, 0.0027, 0.6183], ["O", 0.3431, 0.266, 0.7146], ["Ba", 0.2366, 0.9704, 0.9469], ["Ba", 0.9083, 0.3042, 0.672], ["O", 0.3475, 0.2458, 0.5364], ["O", 0.1191, 0.4988, 0.5734], ["Ba", 0.0808, 0.7165, 0.5659], ["O", 0.6452, 0.3288, 0.7272], ["O", 0.0144, 0.0172, 0.9667], ["O", 0.8313, 0.4847, 0.6621], ["O", 0.5373, 0.9899, 0.5369], ["O", 0.6655, 0.8376, 0.5378], ["O", 0.426, 0.1487, 0.9167], ["Ba", 0.2439, 0.3041, 0.5748], ["O", 0.8793, 0.0277, 0.7588], ["O", 0.1739, 0.9165, 0.5357], ["Ba", 0.775, 0.1432, 0.777], ["O", 0.1567, 0.3897, 0.8571], ["O", 0.1638, 0.742, 0.7344], ["O", 0.3162, 0.9097, 0.8634], ["O", 0.0775, 0.8659, 0.7656], ["Ba", 0.4449, 0.6207, 0.637], ["Ba", 0.8359, 0.8756, 0.9324], ["O", 0.685, 0.3866, 0.9662], ["O", 0.3541, 0.1889, 0.9687], ["Be", 0.7505, 0.2707, 0.7242], ["O", 0.3015, 0.8778, 0.5916], ["O", 0.5584, 0.4723, 0.6343], ["O", 0.0723, 0.9093, 0.7168], ["O", 0.9455, 0.0819, 0.901], ["O", 0.8716, 0.1557, 0.9663], ["O", 0.1511, 0.6512, 0.8166], ["Be", 0.1792, 0.5027, 0.5486], ["Ba", 0.0739, 0.2188, 0.7287], ["O", 0.2863, 0.6443, 0.537], ["Ba", 0.1747, 0.4306, 0.8103], ["Ba", 0.2313, 0.8993, 0.8206], ["Ba", 0.816, 0.0343, 0.6158], ["O", 0.6269, 0.8762, 0.6454], ["O", 0.8386, 0.7697, 0.6919], ["Be", 0.0145, 0.159, 0.9641], ["Ba", 0.6722, 0.1671, 0.9449], ["Ba", 0.137, 0.9693, 0.8823], ["Ba", 0.6674, 0.5227, 0.5656], ["O", 0.1388, 0.3612, 0.5367], ["O", 0.4046, 0.1147, 0.6624], ["O", 0.8516, 0.2709, 0.6206]]}, "definitions": "The barrier for holes is the channel's valence edge less the insulator's, and that for electrons is the insulator's conduction edge less the channel's. By our own rule, the glass's valence edge passes over one filled level for every 20 anions, which in oxides usually puts it 0.2 to 0.7 eV under the highest, and with nitrogen can put it further. Its conduction edge passes over up to as many empty levels that are spread over fewer than ten atoms.", "run_times": ["r²SCAN and HSE06 on the channel's crystal (4 atoms): 11 s on 16 vCPUs (Intel Xeon).", "melt, quench and vibrations of the glass with PET-MAD, 6 runs (100 atoms): 1,616 to 1,736 s each on 4 vCPUs (AMD EPYC).", "r²SCAN relaxation of the glass in the DFT code, 6 runs (100 atoms): 328 to 1,529 s each on 16 vCPUs (AMD EPYC, Intel Xeon).", "levels of the glass in the DFT code, once with HSE06 and twice with dielectric-dependent PBE0, 6 runs (100 atoms): 386 to 642 s each on 16 vCPUs (AMD EPYC, Intel Xeon).", "melt and quench of the insulator on the channel with PET-MAD, 10 runs (277 atoms): 682 to 1,529 s each on 16 vCPUs (AMD EPYC, Intel Xeon).", "r²SCAN relaxation of the stack in the DFT code, 10 runs (367 atoms): 481 to 1,798 s each on 16 vCPUs (AMD EPYC, Intel Xeon)."]}